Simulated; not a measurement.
{"formula": "Y2Fe4RhB4", "space_group": "Fmmm", "property": "electric field gradients and quadrupole couplings", "method": {"name": "r²SCAN", "program": "dft", "known_error": "In our tests on 74 crystals, none a known magnet or with a U, 83 quadrupole couplings lay typically 10% from the measured ones, but small ones can be far off, and in four salts with nearly degenerate d orbitals Fe's Mössbauer splittings were mostly 1.6 to 3 times too large."}, "notes": ["The gradients are for atoms at rest. Vzz is the tensor's principal value of largest size. A coupling is the size of eQVzz/h, for the isotope's tabulated quadrupole moment Q (Stone, IAEA, INDC(NDS)-0833, 2021). A site's number counts its element's sites in the structure's order.", "The remaining notes are on the crystal's structure and ground state.", "r²SCAN puts the magnetic metals Cr, Fe and Co too low in energy beside many of their compounds, so one that has been made can seem unstable, most of all where that element is among its competing phases.", "r²SCAN can give a metal moments that are too large, or that the real one lacks, and can choose the wrong order."], "caution": "Some of these results are doubtful; see the notes after them.", "structure": {"cell": {"a": 5.036, "b": 9.782, "c": 10.833}, "sites": [["Y", "8i", 0, 0, 0.3503], ["Fe", "8e", 0.25, 0.25, 0], ["Fe", "8f", 0.25, 0.25, 0.25], ["Rh", "4a", 0, 0, 0], ["B", "16m", 0, 0.1613, 0.1376]], "relaxed_in": "r²SCAN", "starting_structure": "a calculated one from the Open Quantum Materials Database"}, "values": {"sites": {"Y": {"Vzz_1e21_V_per_m2": -7.98, "asymmetry": 0.78}, "Fe1": {"Vzz_1e21_V_per_m2": 7.26, "asymmetry": 0.93}, "Fe2": {"Vzz_1e21_V_per_m2": -3.02, "asymmetry": 0.62}, "Rh": {"Vzz_1e21_V_per_m2": 9.12, "asymmetry": 0.02}, "B": {"Vzz_1e21_V_per_m2": 0.87, "asymmetry": 0.32, "Vzz_axis": "at 83° to its shortest bond (to Fe)", "isotope": "11B", "quadrupole_coupling_size_MHz": 0.856, "highest_NQR_line_MHz": 0.435}}}, "ground_state": {"method": "r²SCAN", "program": "dft", "energy_above_hull_meV_per_atom": 72, "magnetic_order": "ferrimagnetic"}, "notes_on_the_results": {"notes": ["By Löwdin's projections, B's p orbital along the axis of Vzz holds 0.88 electrons, and the two across it 0.94 each on average. These counts move charge from anions to cations, so they compare only between sites with like neighbours, and to about 0.03 electron. In our tests an imbalance of under 0.2 electron followed the gradient poorly.", "At Y, Fe1, Fe2 and Rh, a coarser mesh of k-points may change the gradient by up to a quarter, or by 0.04 × 10²¹ V/m² where it is small.", "The gradients are those of the magnetic state, whose order, uneven filling of the orbitals or slight distortion can give a site a gradient or an asymmetry that the structure's symmetry forbids. Where it makes a site's atoms differ, the largest is given. Vzz runs from +6.72 to +7.26 at Fe1 and from +8.72 to +9.12 at Rh. An NQR line leaves out the hyperfine field of that order, which would split it.", "Where the asymmetry is near 1, Vzz's sign and axis say little."]}, "run_times": {"this_property": ["r²SCAN single point with electric field gradients, 2 runs (22 atoms, spin-polarised): 91 s (384 k-points) and 2.0 min (800 k-points) on 16 vCPUs (AMD EPYC).", "r²SCAN single point (22 atoms, 384 k-points, spin-polarised): 85 s on 16 vCPUs (AMD EPYC).", "Together these used 80 vCPU-minutes."]}}